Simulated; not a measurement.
{"formula": "Tl2SrP2O6", "space_group": "C2/m", "property": "band gap", "method": {"name": "HSE06, without phonons or spin–orbit coupling, but for the values that name the coupling", "program": "dft", "known_error": "In our tests on 56 compounds of Tl, Pb or Bi, HSE06 without spin–orbit coupling missed the measured gap by 0.5 eV on average, and was usually too wide."}, "notes": ["The change that spin–orbit coupling makes to the gap is from HSE06 made self-consistent with it.", "In our tests on 16 gaps under 4 eV, HSE06 with the coupling was 0.2 eV narrower than measured on average, and it can be 1 eV narrower in an ionic crystal.", "Coordinates of k are in the reciprocal axes of the conventional cell."], "structure": {"cell": {"a": 10.418, "b": 6.002, "c": 6.947, "beta": 122.69}, "sites": [["Tl", "4i", 0.2169, 0, 0.6901], ["Sr", "2a", 0, 0, 0], ["P", "4i", 0.4551, 0, 0.3166], ["O", "4i", 0.281, 0, 0.1913], ["O", "8j", 0.0167, 0.2883, 0.2693]], "relaxed_in": "r²SCAN", "starting_structure": "a calculated one from the Alexandria database"}, "values": {"band_gap_eV": 4.55, "gap_type": "indirect", "valence_top_at": "zone-boundary point k = (0, 0, 0.5)", "conduction_bottom_at": "zone-boundary point k = (1, 0, 0)", "least_direct_gap_eV": 4.75, "least_direct_gap_at": "zone-boundary point k = (1, 0, 0)", "band_gap_with_spin_orbit_eV": 4.3, "least_direct_gap_with_spin_orbit_eV": 4.49}, "ground_state": {"method": "r²SCAN", "program": "dft", "energy_above_hull_meV_per_atom": 43, "band_gap_eV": 3.77, "band_gap_with_spin_orbit_eV": 3.5, "magnetic_order": "none"}, "run_times": {"this_property": ["HSE06 single point with band energies, 2 runs (11 atoms, 3×3×3 k-mesh): 6 s (bands at 2 k-points) and 8 s (bands at 7 k-points) on 16 vCPUs (Intel Xeon).", "HSE06+SOC single point with band energies (11 atoms, 3×3×3 k-mesh, bands at 2 k-points): 1.8 min on 16 vCPUs (Intel Xeon).", "Together these used 32 vCPU-minutes."]}}